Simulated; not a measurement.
{"formula": "MnP2S6", "space_group": "C2", "property": "band gap", "method": {"name": "HSE06, without phonons or spin–orbit coupling", "program": "dft", "known_error": "In our tests on 44 magnetic insulators of 3d metals, HSE06 missed the measured gap, mostly an edge of absorption, by 0.7 eV on average, and was usually too wide."}, "notes": ["Whether the gap is direct is judged in the zone of the magnetic cell, which is twice as large as the crystal's primitive cell and folds its bands.", "The remaining notes are on the crystal's structure and ground state.", "r²SCAN+rVV10 can choose the wrong magnetic order, or give one to a crystal that really has none."], "caution": "The crystal's structure or ground state is in some doubt; see the notes after the results.", "structure": {"cell": {"a": 5.838, "b": 10.119, "c": 6.648, "beta": 106.48}, "sites": [["Mn", "2a", 0, 0, 0], ["P", "4c", 0.0549, 0.6671, 0.1684], ["S", "4c", 0.2249, 0.8428, 0.247], ["S", "4c", 0.231, 0.0057, 0.7564], ["S", "4c", 0.2418, 0.1523, 0.2439]], "relaxed_in": "r²SCAN+rVV10", "starting_structure": "a calculated one from the Alexandria database"}, "values": {"band_gap_eV": 1.14, "gap_type": "indirect", "least_direct_gap_eV": 1.3}, "ground_state": {"method": "r²SCAN+rVV10", "program": "dft", "energy_above_hull_meV_per_atom": 40, "band_gap_eV": 0.8, "magnetic_order": "antiferromagnetic", "kind_of_order_is_decided_in_this_method": false}, "notes_on_the_results": {"notes": ["The remaining notes are on the crystal's structure and ground state.", "The magnetic order is undecided, since the lowest states are too close to rank with confidence.", "The gap depends on the order: in r²SCAN+rVV10 and on the same k-points, another state, with a net moment of 3.0 μB per formula unit, has a gap that is 0.14 eV narrower."]}, "run_times": {"this_property": ["HSE06 single point with band energies (18 atoms, 24 k-points, bands at 7 k-points, spin-polarised): 82 s on 16 vCPUs (AMD EPYC).", "PBEsol+U single point, 6 runs (18 atoms, 9 k-points, spin-polarised): 9 to 12 s each on 4 vCPUs (AMD EPYC), summing to 64 s.", "PBEsol+U search for the lowest filling of the orbitals (18 atoms, 9 k-points, spin-polarised, light settings): 17 s on 4 vCPUs (AMD EPYC).", "HSE06 single point with band energies (18 atoms, 24 k-points, bands at 7 k-points, spin-polarised): 8.3 min on 16 vCPUs (AMD EPYC).", "Together these used 2.7 vCPU-hours."]}}